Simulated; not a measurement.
{"property": "formation energy and charge levels of a defect in a 2D semiconductor or insulator", "host": "monolayer MoSe₂ (2H)", "formula": "MoSe2", "defect": "Sr on a site of Mo", "symbol": "Sr_Mo", "series": ["Atoms on a site of Mo, in monolayer MoSe₂, with what is put in changing", "Monolayers with Sr on the site of a cation, with the host changing"], "method": "Plane-wave PAW DFT in our DFT code, on a free-standing monolayer that repeats only in its plane, with no symmetry and no vibrations. r²SCAN+rVV10 made 71 rough relaxations in a cell of 48 sites at one k-point, from different sites, remade bonds, random moves and net spins, and from the lowest neutral shapes among 120 relaxations in a learned potential. The search had no starts from the learned potential PET-MAD. In 3,051 other cases its starts gave a neutral form over 0.1 eV (4% of a typical gap) below the other first starts' in 1.0%, and such a form of another defect in 2.4%. That test covered only neutral states. r²SCAN+rVV10 relaxed the lowest few at each charge in the main cell of 108 sites at Γ, and HSE06, which has no dispersion here, relaxed the lowest few of those, and each charge's shape at the next. r²SCAN+rVV10 also tried HSE06's lowest. rev-vdW-DF2 relaxed only r²SCAN+rVV10's lowest, or failing that HSE06's. Each of these three functionals has its own lattice, which is held. Forces were brought under 0.025 eV/Å. The charges from −2 to +2 were tried. The screened hybrid is a single point on HSE06's structure. It is r²SCAN with a share of exact exchange that follows the sheet's calculated screening, from 6% at short range to 100% at long range. Spin–orbit coupling is only in the values that name it, which are single points with any moment along the normal. Each listed charge's lowest state in the main cell was tested by our DFT code's search for lower electronic states. A charged cell is corrected to a lone defect by our own form of the dielectric-slab correction (after Komsa and others, Phys. Rev. X 4, 031044), with r²SCAN+rVV10's static polarisabilities and the far atoms' potentials.", "lab_check_and_known_error": "This kind missed its lab check for levels, sites and ionisation energies, and passed it for the type of doping. The levels were measured by tunnelling in Mo and W dichalcogenides on substrates, while these sheets are free, and are themselves uncertain by 0.1 to 0.35 eV. With spin–orbit shifts added, HSE06's one-electron levels missed 21 measured depths by 0.30 eV on average (14% of the gap, against a mark of 10%), mostly by being shallower, and ordered 87% of clearly different pairs rightly. Its charge transition levels missed 12 by 0.29 eV (15%), the screened hybrid's by 0.27 (14%), and both ordered only 55% rightly. HSE06 had the measured type of doping in 24 of 26 cases, and the site, shape or spin in 10 of 14, some of them measured on thicker crystals, and two hosts' ionisation energies missed by 3% on average. Before doubtful measurements were set aside those were 25 of 29, 10 of 15 and, for three hosts, 6%. No formation energy was checked against a measurement. In r²SCAN+rVV10, and mostly in Mo and W dichalcogenides, a cell about twice as large moved formation energies and levels by 0.02 eV on average (under 1% of the mean energy or gap), though a shallow carrier's can move by 0.2. In that functional VASP repeated 49 formation energies to 0.02 eV on average (0.7% of their mean size), and 99 levels to under 0.01 eV (0.3% of the gap). In 59 cases from across this kind, a search with three times the starts found an HSE06 state that was over 0.1 eV lower (4% of a typical gap) at 10 of 195 charges, by up to 0.85 eV, though at none in a Mo or W dichalcogenide.", "definitions": "A defect counts as named while its guests stay near their sites and no other atom leaves its own by most of a bond. Other defects of the same atoms, such as swaps, weren't searched in full. Charge transition levels are thermodynamic, between the lowest shapes and spins found at each charge, and include the weakly screened energy of charging a sheet in vacuum. Of the band gaps, only the screened hybrid's and G₀W₀'s have that energy too, so a level just beyond another method's edge (a negative depth) can be inside a free sheet's gap. The screened hybrid's depths can be a few tenths of an eV too large, as its gap is mostly wider than G₀W₀'s and lacks spin–orbit coupling. A substrate or a dielectric would narrow the gap, and make donors and acceptors shallower. A carrier spreads over the cell if its mean weight on the outer half of the atoms is over 60% of that on all. A charge that is only such a carrier isn't counted, and a method that doesn't hold a charge has no value for its levels. A defect that is positive at mid-gap acts as a donor, and one that is negative as an acceptor, while a neutral one may still be a deep trap. There two charges are given where a level lies within 0.1 eV, and a neutral defect's spread carrier counts as given up. The screening length is 2π times the in-plane polarisability. One-electron levels are Kohn–Sham eigenvalues above that method's valence band, aligned by the far atoms with no charge correction. They're among the ten bands on either side of the last filled one, less those that spread over the cell. Without spin or spin–orbit coupling each holds two electrons. HSE06's solid reservoirs have r²SCAN+rVV10's cells, which are scaled to its own minimum unless they hold layers, chains or molecules. In a limit that is rich in one of the host's elements, the monolayer sets the other's, and no further compound is considered. A method in which the monolayer is unstable against its elements has no such limits. Heights count from the bent sheet, and nearest atoms are in Å from the defect's middle, with z along the normal. Moments are Hirshfeld's. A small v is a vacancy.", "notes": ["Sr_Mo(0) has another spin within 0.05 eV in HSE06, so its spin is undecided.", "Sr_Mo(-1) has another spin within 0.05 eV in HSE06, so its spin is undecided.", "Sr_Mo(-1) has opposed moments in HSE06, which favours them, so it may be a broken-symmetry stand-in for the true spin state. Its largest moment is 0.5 μB there, and 0.4 in r²SCAN+rVV10.", "Sr_Mo(-2) has another spin within 0.05 eV in HSE06, so its spin is undecided.", "Sr_Mo(-2) has opposed moments in HSE06, which favours them, so it may be a broken-symmetry stand-in for the true spin state. Its largest moment is 0.5 μB there, and 0.4 in r²SCAN+rVV10.", "In r²SCAN+rVV10 the level to the charge +2 lies well inside the valence band, and isn't listed.", "In HSE06 the charge +1 is stable over less than 0.15 eV, which is within the method's error.", "In HSE06 the charge -2 is stable over less than 0.15 eV, which is within the method's error."], "host_values": {"lattice_constants_Å": {"HSE06": [3.281], "r²SCAN+rVV10": [3.304], "rev-vdW-DF2": [3.304]}, "bonds_in_HSE06_Å": {"Mo–Se": [2.51]}, "band_gap_eV": {"HSE06": 1.98, "screened hybrid": 2.44, "r²SCAN+rVV10": 1.57, "rev-vdW-DF2": 1.49, "r²SCAN+rVV10 with spin–orbit coupling": 1.46, "G₀W₀ from r²SCAN, on HSE06's structure": 2.18}, "valence_band_from_the_vacuum_eV": {"HSE06": -5.72, "screened hybrid": -5.99, "r²SCAN+rVV10": -5.58, "rev-vdW-DF2": -5.53, "r²SCAN+rVV10 with spin–orbit coupling": -5.48}, "static_screening_length_in_r²SCAN+rVV10_Å": 49.5, "carriers_trapped_by_the_perfect_sheet": {"about": "In the same cells and methods, the sheet with no defect was searched for a pair of holes or of electrons that traps itself, from joined atoms and broken bonds, and in HSE06 for a single carrier, from a few distortions. A positive depth means that they are lower trapped than in the band, and a negative one that the state is metastable. No barrier to trapping was calculated, and none of this was checked against a measurement.", "states": [{"carriers": "an electron", "structure_in_HSE06": "No bond is made or broken. The largest moment is 0.53 μB, on Mo.", "transition": "(0/-1)", "below_the_conduction_band_eV": {"HSE06": -0.29, "screened hybrid": -0.07}}]}, "formation_energy_eV_per_formula_unit": {"HSE06": -2.31, "r²SCAN+rVV10": -2.05, "rev-vdW-DF2": -1.85}}, "formation_energy_when_neutral_eV": {"from fcc Sr and bcc Mo": {"HSE06": 3.69, "r²SCAN+rVV10": 2.93, "rev-vdW-DF2": 3.01}, "on the two limits": "They are lower bounds, since a guest's own compounds with the host's elements may form first, which can raise them by several eV.", "Mo-rich, with Sr from fcc Sr": {"HSE06": 3.69, "r²SCAN+rVV10": 2.93, "rev-vdW-DF2": 3.01}, "Se-rich, with Sr from fcc Sr": {"HSE06": 1.38, "r²SCAN+rVV10": 0.88, "rev-vdW-DF2": 1.16}}, "charge_with_the_Fermi_level_at_mid_gap": {"HSE06": "-1", "screened hybrid": "-1", "r²SCAN+rVV10": "0 or -1", "rev-vdW-DF2": "0 or -1"}, "charges_stable_within_the_gap": {"HSE06": [1, 0, -1, -2], "screened hybrid": [1, 0, -1, -2]}, "charge_transition_levels": [{"transition": "(+1/0)", "from_the_vacuum_eV": {"HSE06": -5.72, "screened hybrid": -5.72, "r²SCAN+rVV10": -5.72, "rev-vdW-DF2": -5.65, "r²SCAN+rVV10 with spin–orbit coupling": -5.69}, "above_the_valence_band_eV": {"HSE06": 0.01, "screened hybrid": 0.26, "r²SCAN+rVV10": -0.14, "rev-vdW-DF2": -0.12, "r²SCAN+rVV10 with spin–orbit coupling": -0.21}, "below_the_conduction_band_eV": {"HSE06": 1.97, "screened hybrid": 2.17, "r²SCAN+rVV10": 1.71, "rev-vdW-DF2": 1.61, "r²SCAN+rVV10 with spin–orbit coupling": 1.67}}, {"transition": "(0/-1)", "from_the_vacuum_eV": {"HSE06": -4.92, "screened hybrid": -4.92, "r²SCAN+rVV10": -4.88, "rev-vdW-DF2": -4.86, "r²SCAN+rVV10 with spin–orbit coupling": -4.87}, "above_the_valence_band_eV": {"HSE06": 0.81, "screened hybrid": 1.06, "r²SCAN+rVV10": 0.7, "rev-vdW-DF2": 0.68, "r²SCAN+rVV10 with spin–orbit coupling": 0.61}, "below_the_conduction_band_eV": {"HSE06": 1.17, "screened hybrid": 1.37, "r²SCAN+rVV10": 0.87, "rev-vdW-DF2": 0.82, "r²SCAN+rVV10 with spin–orbit coupling": 0.85}}, {"transition": "(-1/-2)", "from_the_vacuum_eV": {"HSE06": -3.87, "screened hybrid": -3.89, "r²SCAN+rVV10": -3.94, "rev-vdW-DF2": -4.05, "r²SCAN+rVV10 with spin–orbit coupling": -3.93}, "above_the_valence_band_eV": {"HSE06": 1.86, "screened hybrid": 2.1, "r²SCAN+rVV10": 1.64, "rev-vdW-DF2": 1.48, "r²SCAN+rVV10 with spin–orbit coupling": 1.55}, "below_the_conduction_band_eV": {"HSE06": 0.12, "screened hybrid": 0.34, "r²SCAN+rVV10": -0.07, "rev-vdW-DF2": 0.01, "r²SCAN+rVV10 with spin–orbit coupling": -0.09}}], "agreement_of_the_methods": "HSE06, r²SCAN+rVV10 and rev-vdW-DF2 agree on the sign of the formation energy from the elements, and span 0.76 eV, or 21% of the largest. HSE06, screened hybrid, r²SCAN+rVV10 and rev-vdW-DF2 agree on its charge at mid-gap, though a level lies close to there. From the vacuum, the 4 functionals' (+1/0) levels span 0.07 eV, or 4% of HSE06's gap. From the vacuum, the 4 functionals' (0/-1) levels span 0.06 eV, or 3% of HSE06's gap. From the vacuum, the 4 functionals' (-1/-2) levels span 0.18 eV, or 9% of HSE06's gap.", "states": [{"charge": 1, "method": "HSE06", "net_spin_μB": 1, "structure": "One Sr lies 0.34 Å along the normal from a site of Mo, with 6 Se at 2.80 (×3), 2.91 (×2) and 2.93 Å and 6 Mo at 3.49 (×4) and 3.51 (×2) Å.", "largest_moments_μB": ["Mo 0.40", "Mo 0.39", "Mo 0.09", "Mo 0.08", "Mo 0.07"], "Bader_charges_e": ["Sr +1.32"], "one_electron_levels_in_the_gap_eV": {"HSE06": ["0.06: up, filled, 70% on Mo, 28% on Se", "0.58: up, empty, 67% on Mo, 30% on Se", "0.81: up, empty, 56% on Mo, 40% on Se, 5% on Sr", "1.49: up, empty, 73% on Mo, 26% on Se", "0.64: down, empty, 68% on Mo, 29% on Se", "0.78: down, empty, 66% on Mo, 30% on Se", "1.17: down, empty, 61% on Mo, 34% on Se, 5% on Sr", "1.78: down, empty, 70% on Mo, 30% on Se"], "r²SCAN+rVV10 with spin–orbit coupling": ["0.17: empty", "0.27: empty", "0.37 (×2): empty", "0.64: empty", "1.02: empty", "1.30: empty"]}, "charge_correction_eV": 0.69, "nearest_atoms": ["Sr 0.00 0.00 -0.44", "Se 0.00 2.13 1.53", "Se 1.85 -1.06 1.54", "Se -1.87 -1.08 1.54", "Se 2.07 -1.19 -1.89", "Se 0.00 2.39 -1.89", "Se -2.09 -1.20 -1.89", "Mo 1.68 3.03 -0.10", "Mo 3.46 -0.05 -0.10", "Mo -1.63 3.07 -0.09", "Mo 1.84 -2.94 -0.08", "Mo -3.49 -0.10 -0.09", "Mo -1.84 -2.96 -0.09"]}, {"charge": 0, "method": "HSE06", "net_spin_μB": 2, "structure": "One Sr lies on a site of Mo, with 6 Se at 2.84 (×4) and 2.85 (×2) Å and 6 Mo at 3.44 (×2), 3.46 (×2) and 3.49 (×2) Å.", "largest_moments_μB": ["Mo 0.46", "Mo 0.46", "Mo 0.32", "Mo 0.32", "Mo 0.18", "Mo 0.18", "Mo 0.09"], "Bader_charges_e": ["Sr +1.31"], "one_electron_levels_in_the_gap_eV": {"HSE06": ["0.09: up, filled, 71% on Mo, 27% on Se", "0.13: up, filled, 68% on Mo, 29% on Se", "0.71: up, empty, 53% on Mo, 42% on Se, 5% on Sr", "1.42: up, empty, 72% on Mo, 27% on Se", "0.91: down, empty, 67% on Mo, 29% on Se", "1.03: down, empty, 70% on Mo, 26% on Se", "1.34: down, empty, 59% on Mo, 35% on Se, 5% on Sr"], "r²SCAN+rVV10 with spin–orbit coupling": ["0.10: filled", "0.35: empty", "0.46: empty", "0.51: empty", "0.77: empty", "1.02: empty"]}, "nearest_atoms": ["Sr 0.00 0.00 0.04", "Se -0.03 2.26 -1.70", "Se -1.97 -1.10 -1.70", "Se 1.95 -1.13 1.75", "Se 1.93 -1.12 -1.72", "Se -0.03 2.28 1.73", "Se -1.99 -1.11 1.73", "Mo 1.78 -2.94 0.01", "Mo 3.44 -0.07 0.01", "Mo 1.64 3.05 0.01", "Mo -1.82 -2.94 0.01", "Mo -1.66 3.07 0.01", "Mo -3.49 -0.09 0.01"], "next_states_found": [{"higher_by_eV": {"HSE06": 0.02}, "net_spin_μB": 0, "structure": "One Sr lies on a site of Mo, with 6 Se at 2.84 (×4) and 2.85 (×2) Å and 6 Mo at 3.44 (×2), 3.46 (×2) and 3.49 (×2) Å. Its moments are opposed (a broken-symmetry state), so this isn't a true gap between multiplets."}, {"higher_by_eV": {"HSE06": 0.28}, "net_spin_μB": 0, "structure": "One Sr lies 0.30 Å along the normal and 0.09 Å sideways from a site of Mo, with 6 Se at 2.79 (×3) and 2.89 (×3) Å and 6 Mo at 3.43 (×2) and 3.49 (×4) Å."}]}, {"charge": -1, "method": "HSE06", "net_spin_μB": 1, "structure": "One Sr lies on a site of Mo, with 6 Se at 2.84 Å and 6 Mo at 3.45 (×4) and 3.46 (×2) Å.", "largest_moments_μB": ["Mo 0.46", "Mo 0.46", "Mo -0.43", "Mo -0.43", "Mo 0.43", "Mo 0.43", "Mo 0.07"], "Bader_charges_e": ["Sr +1.30"], "one_electron_levels_in_the_gap_eV": {"HSE06": ["0.15: up, filled, 68% on Mo, 30% on Se", "0.25: up, filled, 60% on Mo, 36% on Se", "1.26: up, empty, 63% on Mo, 33% on Se, 5% on Sr", "1.63: up, empty, 69% on Mo, 30% on Se", "0.20: down, filled, 63% on Mo, 33% on Se", "1.18: down, empty, 69% on Mo, 26% on Se", "1.44: down, empty, 61% on Mo, 35% on Se, 5% on Sr", "1.90: down, empty, 67% on Mo, 32% on Se"], "r²SCAN+rVV10 with spin–orbit coupling": ["0.10: filled", "0.17: filled", "0.23: filled", "0.68: empty", "0.76: empty", "0.91: empty", "1.23: empty", "1.44: empty"]}, "charge_correction_eV": 0.74, "nearest_atoms": ["Sr 0.00 0.00 0.00", "Se 1.93 -1.14 -1.74", "Se -1.93 -1.14 -1.74", "Se 1.93 -1.14 1.74", "Se -1.93 -1.14 1.74", "Se 0.00 2.24 1.75", "Se 0.00 2.24 -1.75", "Mo -1.65 3.02 0.00", "Mo 1.65 3.02 0.00", "Mo 1.78 -2.96 0.00", "Mo -1.78 -2.96 0.00", "Mo -3.44 -0.11 0.00", "Mo 3.44 -0.11 0.00"], "next_states_found": [{"higher_by_eV": {"HSE06": 0.01}, "net_spin_μB": 3, "structure": "One Sr lies on a site of Mo, with 6 Se at 2.84 Å and 6 Mo at 3.45 Å."}]}, {"charge": -2, "method": "HSE06", "net_spin_μB": 0, "structure": "One Sr lies on a site of Mo, with 6 Se at 2.83 Å and 6 Mo at 3.44 Å.", "largest_moments_μB": ["Mo -0.53", "Mo 0.52", "Mo -0.41", "Mo 0.41", "Mo 0.23", "Mo -0.21", "Mo 0.05"], "Bader_charges_e": ["Sr +1.29"], "one_electron_levels_in_the_gap_eV": {"HSE06": ["0.34: up, filled, 60% on Mo, 36% on Se", "0.54: up, filled, 66% on Mo, 30% on Se", "1.40: up, empty, 60% on Mo, 36% on Se, 5% on Sr", "1.92: up, empty, 67% on Mo, 32% on Se", "0.34: down, filled, 61% on Mo, 36% on Se", "0.53: down, filled, 66% on Mo, 30% on Se", "1.40: down, empty, 60% on Mo, 36% on Se, 5% on Sr", "1.93: down, empty, 68% on Mo, 32% on Se"], "r²SCAN+rVV10 with spin–orbit coupling": ["0.31: filled", "0.36: filled", "0.43: filled", "0.51: filled", "0.91 (×2): empty", "1.46: empty"]}, "charge_correction_eV": 2.94, "nearest_atoms": ["Sr 0.00 0.00 0.02", "Se -1.93 -1.11 -1.72", "Se 1.93 -1.11 -1.72", "Se 1.94 -1.12 1.75", "Se -1.94 -1.12 1.75", "Se 0.00 2.22 -1.73", "Se 0.00 2.23 1.76", "Mo 1.77 -2.96 0.01", "Mo -1.77 -2.96 0.01", "Mo 3.44 -0.10 0.01", "Mo -3.44 -0.10 0.01", "Mo -1.65 3.02 0.01", "Mo 1.65 3.02 0.01"], "next_states_found": [{"higher_by_eV": {"HSE06": 0.04}, "net_spin_μB": 2, "structure": "One Sr lies on a site of Mo, with 6 Se at 2.83 Å and 6 Mo at 3.42 (×2), 3.45 (×2) and 3.46 (×2) Å. Its moments are opposed (a broken-symmetry state), so this isn't a true gap between multiplets."}, {"higher_by_eV": {"HSE06": 0.3}, "net_spin_μB": 4, "structure": "One Sr lies on a site of Mo, with 6 Se at 2.84 Å and 6 Mo at 3.48 Å."}]}], "run_times": ["r²SCAN+rVV10 single point in our DFT code (48 atoms): 16 s on 4 vCPUs (AMD EPYC).", "r²SCAN+rVV10 rough relaxations of the search, up to eight in turn, in our DFT code, 20 runs (48 atoms): 45 to 1,408 s each on 4 vCPUs (AMD EPYC 9755).", "relaxations with a learned potential, and not DFT (48 atoms): 7 s on one shared H100.", "r²SCAN+rVV10 single point in our DFT code, 6 runs (108 atoms): 37 to 254 s each on 16 vCPUs (AMD EPYC, AMD EPYC 9755, Intel Xeon 6975P-C).", "r²SCAN+rVV10 relaxation in our DFT code, 12 runs (108 atoms): 93 to 582 s each on 16 vCPUs (AMD EPYC 9755, Intel Xeon 6975P-C).", "HSE06 single point in our DFT code (108 atoms): 18 s on one H200.", "HSE06 relaxation in our DFT code, 13 runs (108 atoms): 16 to 53 s each on one H100.", "HSE06 search for a lower electronic state in our DFT code, 4 runs (108 atoms): 45 to 57 s each on one H100.", "r²SCAN+rVV10 search for a lower electronic state in our DFT code, 5 runs (108 atoms): 376 to 2,971 s each on 16 vCPUs (AMD EPYC 9755, Intel Xeon 6975P-C).", "screened hybrid single point in our DFT code (108 atoms): 23 s on one H200.", "screened hybrid single point with a search for a lower electronic state in our DFT code, 4 runs (108 atoms): 111 to 130 s each on one H100.", "rev-vdW-DF2 single point in our DFT code (108 atoms): 30 s on 16 vCPUs (AMD EPYC).", "rev-vdW-DF2 relaxation with a search for a lower electronic state in our DFT code, 4 runs (108 atoms): 365 to 467 s each on 16 vCPUs (AMD EPYC 9755).", "r²SCAN+rVV10 spin–orbit single point in our DFT code (108 atoms): 14 s on one H200.", "r²SCAN+rVV10 spin–orbit single point with a search for a lower electronic state in our DFT code, 4 runs (108 atoms): 45 to 223 s each on one H100."]}